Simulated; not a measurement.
{"formula": "MgAu4In", "space_group": "Cmmm", "property": "optical response and colour of a metal", "method": {"name": "r²SCAN", "program": "dft", "known_error": "In our tests on 21 metals, its reflectance near 633 nm missed the measured one by 4 percentage points in the median, but by 19 to 28 in copper, TiN and AuAl₂, and in an earlier test by 38 in VN."}, "notes": ["The spectrum is that of independent particles, without local fields or spin–orbit coupling. The free electrons' damping isn't calculated, but taken as 0.1 eV. The transitions between bands are smeared by 0.1 eV, and their lifetimes, which would smooth peaks and dips, are left out.", "A reflectance is a flat surface's at normal incidence, and the colour is that of its mirror reflection in daylight. They and ε are means over polarisations. The film is free-standing and has that mean ε, and the sunlight is AM1.5G. The sphere is far smaller than the wavelength, and a value for a range is a mean over photon energy.", "r²SCAN puts the filled d bands of Au too high, so any transitions from them begin too low, in a true metal by some tenths of an eV.", "The lowest plasmon is taken as the first energy at which ε₁ rises through zero with an ε₂ under 2, or under 5 if that zero is sharp."], "structure": {"cell": {"a": 5.007, "b": 8.778, "c": 4.993}, "sites": [["Mg", "2a", 0, 0, 0], ["Au", "4i", 0, 0.3351, 0], ["Au", "4j", 0, 0.1625, 0.5], ["In", "2c", 0.5, 0, 0.5]], "relaxed_in": "r²SCAN", "starting_structure": "a calculated one from the Alexandria database"}, "values": {"unscreened_plasma_energy_of_free_electrons_eV": 7.83, "least_unscreened_plasma_energy_over_polarisations_eV": 7.6, "polarisation_of_plasmon_and_onset": "none, as they are those of the mean ε", "lowest_plasmon_eV": null, "interband_onset_eV": null, "reflectance_percent": {"450 nm": 63, "550 nm": 71, "633 nm": 81, "650 nm": 82}, "permittivity_at_633_nm": {"ε1": -17, "ε2": 9.7}, "interband_ε2": {"0.5 eV": 35, "0.75 eV": 43, "1 eV": 38, "1.25 eV": 24, "1.5 eV": 16, "2 eV": 8.5, "3 eV": 6.7, "5 eV": 4.3}, "plasmonic_quality_−ε1/ε2_at_633_nm": 1.8, "colour_CIELAB": {"L*": 88, "a*": 5, "b*": 8, "C*": 9}, "sunlight_absorbed_by_an_opaque_piece_percent": 22, "daylight_through_a_10_nm_film_percent": 35, "width_of_hyperbolic_range_eV": 0.0, "absorption_of_a_small_sphere_in_water_um2_per_um3": {"400 to 700 nm": 21, "700 to 1350 nm": 2.1}, "mean_interband_ε2_from_800_to_2500_nm": 32}, "ground_state": {"method": "r²SCAN", "program": "dft", "energy_above_hull_meV_per_atom": 36, "magnetic_order": "none"}, "notes_on_the_results": {"notes": ["The free electrons' plasma energy is 7.83 eV (7.6 along a, 7.9 along b and 8.0 along c). The mean ε₁ first rises through zero at 9.43 eV, but with an ε₂ of 2.4 that is too damped to count as a plasmon. With such a loss a zero counts only if its width is under a fifth of its energy, and this one's width is more than that energy. The mean ε has no plasmon up to 22 eV.", "Up to 8 eV, the mean ε₂ of the transitions between bands has a local peak of 44 at 0.8 eV. It is already over 1 at 0.3 eV, the lowest energy that is looked at, so no onset is given.", "At 633 nm, depending on the polarisation, it reflects 80% along a, 83% along b and 80% along c, a contrast of 2 points by the unrounded values.", "The absorption of a small sphere of it in water has no strong, clear peak between 0.5 and 5 eV, but rises to 109 μm² per μm³ by 5 eV. The sphere's plasmon needs ε₁ near −3.5 and a small ε₂.", "From 6.58 eV to 6.97 eV, ε₁ is negative for one polarisation and positive for another, and that is the widest of several such stretches. But to count as hyperbolic it has to be larger in size than ε₂ in both, and no such range is 0.05 eV wide. Within that stretch it comes nearest at 6.76 eV, where ε is −0.26 + 3.7i along a, 0.09 + 4.2i along b and −0.23 + 3.4i along c.", "The remaining notes are on the crystal's structure and ground state.", "The crystal's relaxation began in space group C2/m with 6 atoms in the primitive cell, and ended within 0.03 Å of the higher symmetry of space group Cmmm."]}, "run_times": {"this_property": ["r²SCAN single point with independent-particle optics (6 atoms, 560 k-points, 280-point k-mesh for the optics, 84 bands, k·p interpolation between the k-points): 44 s on 4 vCPUs (AMD EPYC)."]}}